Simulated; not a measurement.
{"formula": "Sc3TiCu4", "space_group": "P4/mmm", "property": "plasma frequency and Fermi velocity", "method": {"name": "r²SCAN", "program": "The DFT code and BoltzTraP2 26.3.1", "known_error": "In our tests on 28 metals, its plasma frequencies missed the measured ones by 13% in the median and were mostly too high, most of all in the magnets Fe and FeSn, at 1.7 and 2.6 times the measured."}, "notes": ["BoltzTraP2 interpolated the bands from 600 irreducible k-points. The sums over the Fermi surface are at 300 K, without spin–orbit coupling. The plasma frequency is Drude's, unscreened. All electrons are taken to have one mean free path λ, which isn't calculated. Correlations that make electrons heavier are left out.", "These are the figures of the magnetic order that is given, and can change much with that order.", "The remaining notes are on the crystal's structure and ground state.", "r²SCAN can give a metal moments that are too large, or that the real one lacks, and can choose the wrong order."], "values": {"plasma_frequency_eV": 3.99, "rms_fermi_velocity_1e5_m_per_s": 4.11, "resistivity_times_mean_free_path_1e-16_ohm_m2": 13.6, "lowest_plasma_frequency_eV": 2.17, "highest_plasma_frequency_eV": 4.64, "resistivity_times_mean_free_path_along_best_axis_1e-16_ohm_m2": 10.3, "resistivity_times_mean_free_path_along_worst_axis_1e-16_ohm_m2": 38.1}, "structure": {"cell": {"a": 3.19, "c": 12.793}, "sites": [["Sc", "1a", 0, 0, 0], ["Sc", "2g", 0, 0, 0.2572], ["Ti", "1b", 0, 0, 0.5], ["Cu", "2h", 0.5, 0.5, 0.1273], ["Cu", "2h", 0.5, 0.5, 0.3896]], "relaxed_in": "r²SCAN", "starting_structure": "a calculated one from the Alexandria database"}, "ground_state": {"method": "r²SCAN", "program": "dft", "energy_above_hull_meV_per_atom": 29, "magnetic_order": "antiferromagnetic"}, "notes_on_the_results": {"notes": ["The plasma frequency is 4.64 eV in the ab plane and 2.17 along c, with a root mean square of 3.99. On their own k-mesh, these sums have 0.59 states per eV and atom at the Fermi level.", "The resistivity times λ is 10.3 × 10⁻¹⁶ Ω m² in the ab plane and 38.1 along c, with a harmonic mean of 13.6."]}, "run_times": {"this_property": ["r²SCAN single point with band energies, 8 runs (16 atoms, 338 k-points, spin-polarised): from 36 s (bands at 49 k-points) to 1.8 min (bands at 320 k-points) on 16 vCPUs (AMD EPYC), summing to 10 min.", "BoltzTraP2, band interpolation and Boltzmann transport, 4 runs (16 atoms, 30 bands): from 8 s (49 irreducible k-points) to 15 s (600 irreducible k-points) on 4 vCPUs (AMD EPYC), summing to 42 s.", "Together these used 2.8 vCPU-hours."]}}